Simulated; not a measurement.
{"formula": "BaAuSbTe3", "space_group": "P2_1/m", "property": "surface energy and band edges", "of": {"face": "(0 0 1)", "termination": "Te, with Sb at 0.21 Å, Te at 0.45 Å and Ba at 1.35 Å beneath it as cut"}, "method": {"name": "r²SCAN+rVV10 on a slab, with HSE06 for the band edges that are marked so", "program": "dft", "known_error": "In our tests on ten faces, ionisation energies were on average 0.4 eV off in HSE06 and 0.8 in r²SCAN, and up to 1.1 and 1.7 too low (MgO), and seven faces' affinities 0.3 and 0.4 eV off on average, and up to 0.9 and 1.2; the surface energy is untested."}, "notes": ["The cut breaks 4.9 Ba–Te (3.69 Å) and 4.9 Sb–Te (3.00 Å) bonds per nm², for the two new faces together.", "The slab is bare and stoichiometric. A learned potential (PET-OMat) chose its cut and starting positions, from which r²SCAN+rVV10 relaxed it, with its middle held. A reconstruction may have been missed.", "The remaining notes are on the crystal's structure and ground state.", "The ground state's two gaps alone don't show whether spin–orbit coupling has inverted the bands.", "Without spin–orbit coupling, a narrow gap in r²SCAN+rVV10 of a compound of Sb, Te, Hg or Tl can be too wide as well as too narrow.", "With spin–orbit coupling a gap in r²SCAN+rVV10 is usually too narrow, unless the bands are inverted, so it needn't be nearer the real one than the gap without."], "caution": "Some of these results are doubtful; see the notes after them.", "structure": {"cell": {"a": 9.136, "b": 4.484, "c": 9.882, "beta": 102.77}, "sites": [["Ba", "2e", 0.177, 0.25, 0.2611], ["Au", "2e", 0.0686, 0.25, 0.5811], ["Sb", "2e", 0.6643, 0.25, 0.1428], ["Te", "2e", 0.114, 0.25, 0.8793], ["Te", "2e", 0.5605, 0.25, 0.8323], ["Te", "2e", 0.7489, 0.25, 0.4644]], "relaxed_in": "r²SCAN+rVV10", "starting_structure": "a calculated one from the Alexandria database", "slab": {"atoms": 36, "thickness_A": 28.9, "surface_cell": {"a": 4.48, "b": 9.14, "gamma": 90.0}}}, "values": {"surface_energy_J_per_m2": 0.41, "ionisation_energy_eV": 4.82, "electron_affinity_eV": 4.35, "ionisation_energy_hse06_eV": 5.06, "electron_affinity_hse06_eV": 4.27, "gap_at_face_eV": 0.47, "tensile_surface_stress_averaged_over_directions_N_per_m": 0.8, "outer_atoms_move_out_from_slab_middle_A": {"Te": -0.02}}, "ground_state": {"method": "r²SCAN+rVV10", "program": "dft", "energy_above_hull_meV_per_atom": 65, "magnetic_order": "none"}, "notes_on_the_results": {"notes": ["The values leave out spin–orbit coupling, which takes the crystal's gap from 0.47 to 0.32 eV, and can move both band edges. If it inverts the bands, the real face may have states that cross the gap."]}, "run_times": {"this_property": ["The learned potential PET-OMat, first guess at the structure, which DFT may not use (12 atoms): 11 s on 4 vCPUs (AMD EPYC).", "The learned potential PET-OMat, screening and relaxations of candidate slabs, 3 runs (at most 128 atoms): from 55 s (1 face) to 4.7 min (15 faces) on 16 vCPUs, summing to 6.6 min.", "r²SCAN+rVV10 relaxation in a fixed cell, 8 runs (cell with vacuum): from 29 s (36 atoms, 15 k-points, 5 steps) to 11 min (60 atoms, 9 k-points, 21 steps) on 16 vCPUs, summing to 18 min.", "r²SCAN+rVV10 single point, 14 runs: from 9 s (12 atoms, 112 k-points) to 93 s (60 atoms, 9 k-points, cell with vacuum) on 16 vCPUs, summing to 6.3 min.", "r²SCAN+rVV10 single point (24 atoms, 8 k-points, cell with vacuum): 14 s on 4 vCPUs (AMD EPYC).", "r²SCAN+rVV10 single point with band energies, 4 runs (cell with vacuum): from 38 s (36 atoms, 28 k-points, bands at 21 k-points) to 7.5 min (60 atoms, 9 k-points, bands at 14 k-points) on 16 vCPUs, summing to 16 min.", "r²SCAN+rVV10 single point with band energies, 2 runs (12 atoms, 48 k-points, bands at 1 k-point): 8 to 9 s each on 4 vCPUs (AMD EPYC).", "HSE06 single point with band energies (12 atoms, 48 k-points, bands at 2 k-points): 24 s on 32 vCPUs (AMD EPYC).", "HSE06 single point, 4 runs (cell with vacuum): from 83 s (24 atoms, 8 k-points) to 3.8 min (36 atoms, 4 k-points) on 16 vCPUs (Intel Xeon), summing to 10 min.", "Together these used 15 vCPU-hours.", "These runs were for 4 cuts of its faces together."]}}